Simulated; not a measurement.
{"formula": "Cu2HgSiTe4", "space_group": "I-42m", "property": "point defect", "of": {"defect": "Si on Cu's site"}, "method": {"name": "r²SCAN+rVV10 supercell at one k-point, searched from several starting structures in PBEsol, corrected for its size, and set against HSE06's band edges, with the energies of the states that are stable or nearly so from a larger supercell of 128 atoms", "program": "VASP 6.6.1, with our DFT code for the band edges and the permittivity, and pydefect 0.10.1 for the correction", "known_error": "This sort of defect wasn't checked systematically, but donors' levels deeper than 0.1 eV were 0.4 eV from measured ones on average, and anion vacancies' 0.6 eV; formation energies were 0.5 eV off for Schottky and Frenkel pairs, nearly all in halides, and a like calculation of neutral oxygen vacancies was 0.8 eV off; those tests had no larger supercell."}, "notes": ["The remaining notes are on the crystal's structure and ground state.", "The ground state's two gaps alone don't show whether spin–orbit coupling has inverted the bands.", "r²SCAN+rVV10 puts Cu's and Ag's filled d levels too high, so such a compound's gap is typically 0.6 to 1.1 eV too narrow, and can close.", "With spin–orbit coupling a gap in r²SCAN+rVV10 is usually too narrow, unless the bands are inverted, so it needn't be nearer the real one than the gap without."], "caution": "Some of these results are doubtful; see the notes after them.", "structure": {"cell": {"a": 6.116, "c": 11.78}, "sites": [["Cu", "4d", 0, 0.5, 0.25], ["Hg", "2a", 0, 0, 0], ["Si", "2b", 0, 0, 0.5], ["Te", "8i", 0.2295, 0.2295, 0.3646]], "relaxed_in": "r²SCAN+rVV10", "starting_structure": "a calculated one from the Materials Project"}, "values": {"host_band_gap_eV": 0.84, "stable_charges": [3, 1, -1], "transition_levels": [{"charges": "+3/+1", "above_valence_band_eV": 0.15, "below_conduction_band_eV": 0.69}, {"charges": "+1/-1", "above_valence_band_eV": 0.68, "below_conduction_band_eV": 0.16}], "formation_energy_with_fermi_level_at_valence_band_top_eV": {"+3": 1.31, "+2": 1.59, "+1": 1.61, "-1": 2.97}, "formation_energy_with_fermi_level_in_mid_gap_eV": 2.03, "growth_for_these_energies": {"favours_the_defect": "most", "chemical_potentials_from_elements_at_0_K_eV": {"Si": -0.08, "Cu": -0.09}, "in_equilibrium_with": ["solid Cu₄Si from our own calculations", "solid Cu₃SiTe₄ from Alexandria", "solid Hg₂SiTe₄ (structure by analogy)"]}, "opposite_growth": {"chemical_potentials_from_elements_at_0_K_eV": {"Si": -0.11, "Cu": -0.08}, "in_equilibrium_with": ["solid HgTe from the Materials Project", "solid Cu₃SiTe₄ from Alexandria"], "adds_to_formation_energy_eV": 0.04}, "capture_of_a_carrier": {"charge_before": 3, "captures": "electron", "zero_phonon_line_eV": 0.56, "relaxation_energy_eV": 0.24, "mean_phonon_energy_meV": 19, "huang_rhys_factor": 12.6, "classical_barrier_to_nonradiative_capture_eV": 0.11, "emission_peak_if_radiative_eV": 0.33, "emission_width_at_300_K_eV": 0.27}}, "ground_state": {"method": "r²SCAN+rVV10", "program": "our DFT code", "energy_above_hull_meV_per_atom": 0, "magnetic_order": "none"}, "notes_on_the_results": {"notes": ["Charges from +3 to −1 were calculated, in a supercell of 48 atoms whose images lie 11.3 Å apart. There, at one mean-value k-point, away from Γ, VASP relaxed 17 defect structures with PBEsol, and then, with r²SCAN+rVV10, the best at each charge that the defect held. A relaxation stops, often at its first step in the second functional, once it is predicted to gain under 4 meV more in the first or 8 meV in the second, and that gain is counted. One that runs out of steps may have up to 50 meV left. The size correction (after Kumagai and Oba) uses a static permittivity of 13.5 to 16.0 by axis, from our DFT code's perturbation theory with r²SCAN. That functional gives this crystal a direct gap of only 0.36 eV, so the permittivity is a rough one, from a coarse k-mesh that avoids the points of high symmetry.", "Aligned by the mean electrostatic potential, HSE06's valence-band top lies 0.41 eV below r²SCAN+rVV10's, and its conduction-band bottom 0.14 eV above r²SCAN+rVV10's, whose gap is 0.30 eV with the supercell's settings. These values leave out spin–orbit coupling, which narrows the ground state's gap by 0.16 eV. Unless it is said below, a deep level stays put while those edges move, so its depth changes by that edge's shift.", "With r²SCAN+rVV10, VASP also relaxed the states that are stable or nearly so in a larger supercell, of 128 atoms whose images lie 17.0 Å apart, and corrected them likewise. That changed their energies by +0.03 eV at +3, 0.00 eV at +2, +0.04 eV at +1, +0.27 eV at 0 and +0.29 eV at −1. The results include those changes, while the structures, the relaxation that follows a capture and any other state's energy are the first cell's. Counting from the valence-band top, the first cell alone gave (+3/+1) at 0.15 eV; (+1/−1) at 0.55 eV. A still larger cell might move (+1/−1) by up to as much again, either way.", "The level (+3/+1) takes more than one electron at once (negative U), and there the charge +2 lies 0.13 eV higher. The level (+1/−1) takes more than one electron at once (negative U), and there the charge 0 lies 0.16 eV higher by a hydrogen-like estimate.", "At a charge of +3, it has 4 Te at 2.59 Å, where Cu had 4 Te at 2.56 Å. At a charge of +1, it has 1 Cu at 2.51 Å, 3 Te at 2.71 to 2.92 Å, 1 Hg at 2.91 Å and 1 Si at 3.06 Å, where Cu had 4 Te at 2.56 Å (of which 1 Te is now 4.55 Å away), and lies 2.1 Å off the site. At a charge of −1, it has 1 Cu at 2.28 Å, 1 Hg at 2.43 Å and 2 Te at 2.74 Å, where Cu had 4 Te at 2.56 Å (of which 3 Te are now 3.41 to 5.23 Å away), and lies 2.8 Å off the site, and one Cu atom has moved 1.0 Å towards the defect's site.", "At a charge of +3 the defect can capture an electron from the conduction-band bottom, which frees 0.56 eV. The atoms then move, by 4.6 amu^½ Å in mass-weighted distance, and give 0.24 eV to phonons, so the emission peaks at 0.33 eV. Of that relaxation, 0.02 eV is the correction for the cell's size, mostly for the ions' polarisation beyond it. The motion and its forces are only those within the cell. By the forces that set off that motion, the phonons' mean energy is 19 meV, and so the Huang–Rhys factor is 13. That makes the band 0.16 eV wide at half its height in the cold, and 0.27 eV at 300 K. The two states' parabolas cross 0.11 eV up, which is the classical barrier to capture without light. Any error in HSE06's gap passes into these energies. This capture is at the level (+3/+2), 0.28 eV above the valence-band top and 0.56 eV below the conduction-band bottom. That isn't among the levels above, since the state at a charge of +2 misses being stable by 0.13 eV where it comes nearest. In that state, with one unpaired electron and 72% of the atoms' spin on one Si and four Te, it has 4 Te at 2.70 to 2.74 Å, where Cu had 4 Te at 2.56 Å. Stiff modes rule the phonons' mean energy, so the Huang–Rhys factor is a lower bound. In our tests in GaN, this method's emission peaks were 0.15 to 0.9 eV too low.", "That near the valence-band top, and at so high a charge, (+3/+1) may not lie in the gap at all, given the error of the correction for the cell's size.", "These further numbers aren't settled. At a charge of +2 the search for a trapped electron found one that is bound by 0.52 eV, but only 18% of it lies on its leading atom. The distortion that traps the electron costs 0.23 eV, so that its light would peak at 0.09 eV.", "The level (+3/+1) lies inside r²SCAN's own valence band, and would leave the gap if it moved with that edge to HSE06's. At a charge of +1 and −1 it has moved so far that it is really an interstitial beside a vacancy. Only the nearest neighbours are listed, so longer bonds may be left out."]}, "run_times": {"this_property": ["Our DFT code, r²SCAN single point, 2 runs (8 atoms): 7 s (75 k-points) and 16 s (200 k-points) on 4 vCPUs (AMD EPYC).", "Our DFT code, r²SCAN single point with band energies, 4 runs (8 atoms, 5×5×5 k-mesh): from 11 s (bands at 3 k-points) to 19 s (bands at 70 k-points) on 4 vCPUs (AMD EPYC), summing to 55 s.", "Our DFT code, HSE06 single point with band energies (8 atoms, 75 k-points, bands at 2 k-points): 59 s on 16 vCPUs (AMD EPYC).", "Our DFT code, HSE06 single point (8 atoms, 75 k-points): 40 s on 16 vCPUs (AMD EPYC).", "Our DFT code, r²SCAN DFPT permittivity and Born charges with their ground state (8 atoms, 75 k-points): 3.9 min on 16 vCPUs (AMD EPYC).", "Our DFT code, r²SCAN DFPT Γ-point phonons with their ground state (8 atoms, 75 k-points): 12 min on 16 vCPUs (AMD EPYC).", "pydefect, finite-size charge corrections, 28 runs: 2 to 4 s each on 4 vCPUs (AMD EPYC), summing to 94 s.", "Its runs, timed or not, include those on the perfect crystal, and any on an element, but not those behind its hull of competing phases."]}}